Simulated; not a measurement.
{"formula": "BaPt2S3", "space_group": "P4_12_12", "property": "point defect", "of": {"defect": "P on S's site", "site": ["S", "4a", 0.7444, 0.7444, 0]}, "method": {"name": "r²SCAN supercell at one k-point, searched from several starting structures in PBEsol, corrected for its size, and set against HSE06's band edges", "program": "VASP 6.6.1, with our DFT code for the band edges and the permittivity, and pydefect 0.10.1 for the correction", "known_error": "Twenty-four acceptors' levels were 0.26 eV from measured ones on average, and mostly too deep; formation energies were 0.5 eV off for Schottky and Frenkel pairs, nearly all in halides, and a like calculation of neutral oxygen vacancies was 0.8 eV off."}, "notes": ["Only the nearest neighbours are listed, so longer bonds may be left out.", "The remaining notes are on the crystal's structure and ground state.", "The gap in r²SCAN is typically 20 to 30% too narrow, by our tests."], "caution": "Some of these results are doubtful; see the notes after them.", "structure": {"cell": {"a": 6.815, "c": 12.387}, "sites": [["Ba", "4a", 0.1768, 0.1768, 0], ["Pt", "8b", 0.0062, 0.25, 0.3749], ["S", "4a", 0.7444, 0.7444, 0], ["S", "8b", 0.165, 0.256, 0.7461]], "relaxed_in": "r²SCAN", "starting_structure": "a measured one from the Crystallography Open Database"}, "values": {"host_band_gap_eV": 2.07, "stable_charges": null, "transition_levels": [{"charges": "0/-1", "above_valence_band_eV": null, "below_conduction_band_eV": null}], "formation_energy_with_fermi_level_at_valence_band_top_eV": {"0": null, "-1": 1.24}, "formation_energy_with_fermi_level_in_mid_gap_eV": 0.2, "growth_for_these_energies": {"favours_the_defect": "most", "chemical_potentials_from_elements_at_0_K_eV": {"P": -1.1, "S": -0.91}, "in_equilibrium_with": ["solid BaS from the Materials Project", "solid Pt₅P₂ from the Materials Project", "solid PtP₂ from the Materials Project"]}}, "ground_state": {"method": "r²SCAN", "program": "our DFT code", "energy_above_hull_meV_per_atom": 0, "magnetic_order": "none"}, "notes_on_the_results": {"notes": ["Charges from +1 to −1 were calculated, in a supercell of 48 atoms whose images lie 9.6 Å apart. There, at one mean-value k-point, away from Γ, VASP relaxed ten defect structures with PBEsol, and then, with r²SCAN, the best at each charge that the defect held. A relaxation stops, often at its first step in the second functional, once it is predicted to gain under 4 meV more in the first or 8 meV in the second, and that gain is counted. One that runs out of steps may have up to 50 meV left. The size correction (after Kumagai and Oba) uses a static permittivity of 13.5 to 17.0 by axis. Of two sites it is on the one that is lowest at a charge of −1, by 1.47 eV in PBEsol. Its other charges were started only there, and on another site its levels may differ.", "Aligned by the mean electrostatic potential, HSE06's valence-band top lies 0.52 eV below r²SCAN's, and its conduction-band bottom 0.34 eV above r²SCAN's, whose gap is 1.21 eV with the supercell's settings. These values leave out spin–orbit coupling, which narrows the ground state's gap by 0.02 eV. Unless it is said below, a deep level stays put while those edges move, so its depth changes by that edge's shift.", "The level (0/−1) isn't settled: at a charge of 0, the search for a trapped hole found only one that has at most a quarter of its orbital on any one atom, and whose depth this method can't give.", "At a charge of −1, it has 4 Pt at 2.28 Å, where S had 4 Pt at 2.30 Å. At a charge of +1, it has 4 Pt at 2.21 to 2.31 Å, where S had 4 Pt at 2.30 Å.", "These further numbers aren't settled. A state at a charge of 0 isn't counted, since a carrier might trap itself more deeply. If it is counted, then by r²SCAN's own states, at +1, 0 and −1, (0/−1) lies 0.05 eV inside the valence band. A carrier in a wide orbital is counted from its band edge there, and moves with it from r²SCAN to HSE06. The energy of a hole in a wide orbital depends on the cell. At its one k-point, the perfect crystal's highest filled level lies 0.18 eV below the valence-band top. At a charge of 0 the search for a trapped hole found one that is bound by 0.24 eV, but only 18% of it lies on its leading atom. The distortion that traps the hole costs 0.22 eV, so that its light would peak at 1.61 eV.", "At a charge of +1, but for the move of the valence-band top to HSE06's, holes are bound hardly more deeply than in the perfect crystal, if at all, and may lie on the host. So that charge isn't counted. Whether a charge more positive than 0 is stable isn't known, since that turns on an energy that this method can't give.", "These numbers aren't settled, and are only for information. The charges that came out stable are +1 and −1. With the Fermi level at the valence-band top, the formation energy came out at 0.37 eV at a charge of +1 and 1.18 eV or less at 0. A bound isn't a run's energy, but that of the next charge with a weakly bound carrier added. Counted from the valence-band top, the runs put the level (+1/−1) at 0.43 eV.", "With the Fermi level less than 0.84 eV below the conduction-band bottom its energy is below zero, so it would form until it had pushed the Fermi level back.", "Another form of this crystal is 4 meV per atom lower, so this one may be unstable to a distortion that this supercell can't hold."]}, "run_times": {"this_property": ["Our DFT code, r²SCAN single point (24 atoms, 16 k-points): 16 s on 4 vCPUs (AMD EPYC).", "Our DFT code, HSE06 single point with band energies (24 atoms, 32 k-points, bands at 3 k-points): 3.0 min on 32 vCPUs (AMD EPYC).", "Our DFT code, r²SCAN single point with band energies (24 atoms, 75 k-points, bands at 4 k-points): 16 s on 16 vCPUs (AMD EPYC).", "Our DFT code, r²SCAN DFPT Γ-point phonons, permittivity and Born charges with their ground state (24 atoms, 36 k-points, further k-points of its own for the field's response): 3.7 min on 16 vCPUs (AMD EPYC).", "pydefect, finite-size charge corrections, 13 runs: 3 to 5 s each on 4 vCPUs (AMD EPYC), summing to 44 s.", "Its runs, timed or not, include those on the perfect crystal, and any on an element, but not those behind its hull of competing phases."]}}